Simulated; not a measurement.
{"molecule": "HfF4(py)", "what": "The cross section and rate for the ionisation of tetrafluoro(pyridine)hafnium by electrons, with its polarisability, in the gas", "formula": "C5H5F4HfN", "ligands": {"py": "pyridine"}, "about": "Each species is calculated as one molecule in vacuum, in its lowest form found. Molecules are chosen to fill series, and some have never been made.", "series": ["The ions of MF4(py), in the gas", "The ions of Hf(py)X4, in the gas", "The ions of HfF4L (L neutral), in the gas"], "method": {"structure": "The lowest form found of the neutral, a singlet, from starts that the learned potential OrbMol-v2 proposed. It was relaxed in ωB97X-D3(BJ), in PySCF.", "cross_section": "The binary-encounter-Bethe (BEB) model of Kim and Rudd (Phys. Rev. A 50, 3954), a formula with no fitted constant, on the binding and kinetic energies of Hartree–Fock orbitals from PySCF 2.15.1. Those are in def2-TZVP. The level with the largest share (100%) of the orbital that ωB97X-D3(BJ)'s ion lacks is moved to ωB97M-V's vertical ionisation energy, as is any that lies above that, and the others keep Hartree–Fock's energies, which are often too deep. The rates depend strongly on those levels, so they're rougher than the peak. It's the total over all the ions that a collision gives, but leaves out excitation followed by autoionisation. Orbitals of like energies are listed together. Atoms beyond Ne have that basis uncontracted, and SBKJC core potentials, after Huo and Kim (Chem. Phys. Lett. 319, 576). Ionisation from those cores is left out.", "on_G₀W₀'s_levels": "The same sum, on ωB97X-D3(BJ)'s orbitals in that basis, with their binding energies from PySCF's G₀W₀ (density-fitted, by analytic continuation), and with no level moved. Each estimates a band of the photoelectron spectrum, without spin–orbit coupling, though beyond about 20 eV a real band often breaks up into satellites. Levels that DFT puts deeper than 40 eV only keep DFT's energies, and are marked so. A level's make-up is Löwdin's, in the free atoms' orbitals.", "dipole_and_polarisability": "ωB97M-V without its VV10 term, in PySCF, with all electrons in x2c-TZVPPall and diffuse functions. The polarisability is the electronic part alone, from the dipole in small static fields."}, "checks_against_measurements": ["On 1 measured peak cross section of a transition metal's compound, BEB on Hartree–Fock's levels is off by 0.30 Å² (2.0%), but that is too few to judge. BEB on G₀W₀'s levels is off by 9.7%.", "The rates, and the cross sections away from the peak, aren't checked.", "On 23 measured first photoelectron bands of transition metals' compounds (mostly closed shells), G₀W₀ is off by a mean of 0.25 eV (2.6%) and at most 0.7 eV, which passes the limit of 5% that was set beforehand. Their deeper levels aren't checked.", "On 16 measured polarisabilities (of hydrides, halides, three metallocenes and OsO4), ωB97M-V is off by a mean of 0.31 Å³ (3.6%), which passes the limit of 6% that was set beforehand, as do its trends. It had no case like this one, so this counts as unchecked."], "vertical_ionisation_energy_eV": {"ωB97M-V": 10.63, "PBE0-D3(BJ)": 10.61, "r²SCAN-D4": 10.49, "B2GP-PLYP-D3(BJ)": 10.73}, "Hartree–Fock_orbitals_[binding_eV,kinetic_eV,electrons]": [[10.6, 28.8, 2, "moved to the ionisation energy"], [11.8, 32.5, 2], [13.7, 49.7, 2], [15.2, 40.3, 2], [15.9, 63.3, 2], [16.1, 82.0, 2], [16.2, 56.3, 2], [16.3, 69.5, 2], [16.6, 82.0, 6], [16.9, 74.5, 2], [17.1, 60.3, 2], [17.5, 72.6, 6], [17.8, 57.2, 4], [18.0, 79.4, 2], [18.8, 35.7, 2], [19.3, 42.4, 2], [20.9, 28.4, 2], [24.6, 42.3, 4], [29.4, 44.0, 2], [30.8, 44.4, 2], [35.8, 49.6, 2], [40.3, 101.2, 6], [41.6, 104.9, 2], [47.0, 49.2, 6], [82.8, 33.2, 2], [307.6, 435.9, 10], [425.3, 601.9, 2], [714.2, 1013.4, 8]], "BEB_cross_section_Å²": {"12 eV": 0.182, "15 eV": 0.874, "20 eV": 3.29, "30 eV": 8.72, "50 eV": 14.4, "70 eV": 16.5, "100 eV": 17.2, "200 eV": 15.0, "500 eV": 9.53, "1000 eV": 5.97}, "its_peak": {"eV": 98, "Å²": 17.2}, "BEB_rate_coefficient_for_Maxwellian_electrons_m³_per_s": {"kT = 2 eV": {"value": 1.4e-16, "with_the_methods'_highest_and_lowest_ionisation_energies": [1.4e-16, 1.5e-16]}, "kT = 3 eV": {"value": 1.5e-15, "with_the_methods'_highest_and_lowest_ionisation_energies": [1.5e-15, 1.5e-15]}, "kT = 5 eV": {"value": 1.3e-14, "with_the_methods'_highest_and_lowest_ionisation_energies": [1.2e-14, 1.3e-14]}, "kT = 10 eV": {"value": 8.4e-14, "with_the_methods'_highest_and_lowest_ionisation_energies": [8.4e-14, 8.5e-14]}}, "on_G₀W₀'s_levels": {"G₀W₀_levels_[binding_eV,kinetic_eV,electrons,make-up]": [[10.7, 31.1, 2, "97% C 2p"], [11.6, 36.3, 2, "67% C 2p, 28% N 2p"], [12.1, 55.4, 2, "43% N 2p, 24% C 2p"], [13.8, 84.3, 4, "96% F 2p"], [14.1, 77.3, 4, "84% F 2p"], [14.2, 53.8, 2, "40% C 2p, 33% F 2p"], [14.3, 83.6, 4, "96% F 2p"], [14.8, 72.3, 6, "76% F 2p"], [15.1, 34.6, 2, "53% C 2p, 31% N 2p"], [15.4, 78.5, 6, "86% F 2p"], [15.7, 43.3, 2, "39% C 2p, 23% N 2p"], [16.1, 35.9, 2, "66% C 2p, 23% H 1s"], [17.2, 36.0, 2, "41% C 2p, 37% H 1s"], [17.3, 42.7, 2, "75% C 2p"], [18.9, 28.1, 2, "53% C 2p, 24% H 1s"], [21.7, 43.1, 4, "42% C 2p, 29% C 2s"], [25.3, 45.0, 2, "59% C 2s"], [26.3, 45.6, 2, "55% C 2s, 26% C 2p"], [30.4, 50.2, 2, "37% N 2s, 33% C 2s"], [35.0, 106.8, 6, "87% F 2s"], [35.7, 105.8, 2, "89% F 2s"], [42.2, 44.8, 6, "91% Hf 5p", "DFT's"], [74.1, 33.6, 2, "98% Hf 5s", "DFT's"], [281.4, 435.4, 10, "99% C 1s", "DFT's"], [394.0, 601.3, 2, "100% N 1s", "DFT's"], [672.6, 1012.9, 8, "100% F 1s", "DFT's"]], "BEB_cross_section_Å²": {"12 eV": 0.179, "15 eV": 1.18, "20 eV": 5.04, "30 eV": 11.5, "50 eV": 17.8, "70 eV": 20.0, "100 eV": 20.5, "200 eV": 17.6, "500 eV": 11.0, "1000 eV": 6.86}, "its_peak": {"eV": 92, "Å²": 20.5}, "BEB_rate_coefficient_for_Maxwellian_electrons_m³_per_s": {"kT = 2 eV": 1.9e-16, "kT = 3 eV": 2.1e-15, "kT = 5 eV": 1.8e-14, "kT = 10 eV": 1.1e-13}, "agreement": "Its first level, at 10.72 eV, is 1% above ωB97M-V's vertical ionisation energy. Its peak is 19% above that on Hartree–Fock's levels, and its rate at kT = 3 eV is 43% above theirs."}, "in_ωB97M-V": {"dipole_moment_D": 7.82, "mean_polarisability_Å³": 14.5}, "atoms_in_ωB97X-D3(BJ)_Å": "Hf 0.000 0.000 0.000; F -0.941 1.410 -0.926; F -0.897 -1.699 0.013; F 1.177 0.358 1.493; F 1.348 -0.347 -1.326; C -1.377 0.367 2.978; C -2.343 0.552 3.960; C -3.629 0.926 3.573; C -3.899 1.106 2.216; C -2.874 0.901 1.300; N -1.640 0.535 1.674; H -0.351 0.084 3.226; H -2.084 0.404 5.011; H -4.413 1.078 4.320; H -4.889 1.403 1.866; H -3.028 1.042 0.228", "run_times": ["ωB97X-D3(BJ) relaxations of a neutral species, with its vibrations, and its single points in four functionals and with spin–orbit coupling, and its ions at that structure, its Hartree–Fock orbitals and its dipole in small fields, in PySCF (16 atoms): 796 s on 16 vCPUs (Intel Xeon).", "ωB97X-D3(BJ) single points of a neutral and its cation, with the neutral's Hartree–Fock orbitals and G0W0 levels, in PySCF (16 atoms): 144 s on 16 vCPUs (AMD EPYC)."]}